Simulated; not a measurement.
{"formula": "MgAl2O4", "space_group": "Pnma", "property": "point defect", "of": {"defect": "Be on Al's site", "site": ["Al", "4c", 0.0868, 0.25, 0.8967]}, "method": {"name": "r²SCAN supercell at one k-point, searched from several starting structures in PBEsol, corrected for its size, and set against HSE06's band edges", "program": "VASP 6.6.1, with our DFT code for the band edges and the permittivity, and pydefect 0.10.1 for the correction", "known_error": "Twenty-four acceptors' levels were 0.26 eV from measured ones on average, and mostly too deep, and localised holes were up to 0.8 eV too deep; formation energies were 0.5 eV off for Schottky and Frenkel pairs, nearly all in halides, and a like calculation of neutral oxygen vacancies was 0.8 eV off."}, "notes": ["The remaining notes are on the crystal's structure and ground state.", "The measured crystal that matches it was made under high pressure, and may be only metastable at normal pressure.", "A real form can lie above another if it is made at high pressure or temperature. DFT can also misrank two forms, as r²SCAN puts rutile above anatase, and hcp Co above bcc.", "The gap in r²SCAN is typically 20 to 30% too narrow, by our tests."], "caution": "Some of these results are doubtful; see the notes after them.", "structure": {"cell": {"a": 8.661, "b": 2.784, "c": 9.932}, "sites": [["Mg", "4c", 0.2451, 0.25, 0.1524], ["Al", "4c", 0.0585, 0.25, 0.3834], ["Al", "4c", 0.0868, 0.25, 0.8967], ["O", "4c", 0.0883, 0.25, 0.5706], ["O", "4c", 0.2992, 0.25, 0.8315], ["O", "4c", 0.3799, 0.25, 0.5292], ["O", "4c", 0.4638, 0.25, 0.2838]], "relaxed_in": "r²SCAN", "starting_structure": "a measured one from the Crystallography Open Database"}, "values": {"host_band_gap_eV": 7.13, "stable_charges": [0, -1], "further_charges_may_be_stable": true, "transition_levels": [{"charges": "0/-1", "above_valence_band_eV": 1.85, "below_conduction_band_eV": 5.29, "kind": "hole localised at the defect"}], "formation_energy_with_fermi_level_at_valence_band_top_eV": {"0": 3.2, "-1": 5.05}, "formation_energy_with_fermi_level_in_mid_gap_eV": 1.48, "growth_for_these_energies": {"favours_the_defect": "most", "chemical_potentials_from_elements_at_0_K_eV": {"Be": -5.95, "Al": -6.62}, "in_equilibrium_with": ["the phases into which the crystal would decompose, in its place", "O₂ gas at 1000 K and 1 bar", "solid MgO from the Materials Project", "solid Mg₃Al₁₄O₂₄ from the Materials Project", "solid Mg₃BeAl₈O₁₆ from the Materials Project"]}, "unpaired_electrons": {"0": 1, "-1": 0}, "capture_of_a_carrier": {"charge_before": 0, "captures": "electron", "zero_phonon_line_eV": 5.28, "relaxation_energy_eV": 1.77, "mean_phonon_energy_meV": 72, "huang_rhys_factor": 24.5, "classical_barrier_to_nonradiative_capture_eV": 1.74, "emission_peak_if_radiative_eV": 3.51, "emission_width_at_300_K_eV": 0.9}}, "ground_state": {"method": "r²SCAN", "program": "our DFT code", "energy_above_hull_meV_per_atom": 90, "magnetic_order": "none"}, "notes_on_the_results": {"notes": ["Charges from +1 to −1 were calculated, in a supercell of 112 atoms whose images lie 10.3 Å apart. There, at one mean-value k-point, away from Γ, VASP relaxed ten defect structures with PBEsol, and then, with r²SCAN, the best at each charge that the defect held. A relaxation stops, often at its first step in the second functional, once it is predicted to gain under 4 meV more in the first or 8 meV in the second, and that gain is counted. One that runs out of steps may have up to 50 meV left. The size correction (after Kumagai and Oba) uses a static permittivity of 12 to 20 by axis. Of two sites it is on the one that is lowest at a charge of −1, by 0.01 eV in PBEsol. Its other charges were started only there, and on another site its levels may differ.", "Aligned by the mean electrostatic potential, HSE06's valence-band top lies 0.88 eV below r²SCAN's, and its conduction-band bottom 0.03 eV above r²SCAN's, whose gap is 6.23 eV with the supercell's settings. Unless it is said below, a deep level stays put while those edges move, so its depth changes by that edge's shift.", "At the level (0/−1) the hole is localised on a single O (one with 2 Al, 1 Be and 2 Mg neighbours). Its energy is taken from the orbital that it empties, in the distorted cell with that orbital filled, since r²SCAN would spread it out, and moves with the valence-band top from r²SCAN to HSE06. It isn't known whether the defect can turn positive, since no starting structure put a second hole into the first one's distortion.", "At a charge of −1, it has 3 O at 1.61 to 1.68 Å, where Al had 6 O at 1.84 to 1.95 Å (of which 3 O are now 2.30 to 2.38 Å away), and lies 0.5 Å off the site. At a charge of 0 the defect has the localised hole. 73% of its orbital is on one O, with 12% on another O nearby. The first O's bond to Be, of 1.68 Å, lengthens by 0.89 Å, its 2 bonds to Al, of 1.95 Å, lengthen by 0.04 Å, and its 2 bonds to Mg, of 2.14 Å, hardly change. The O moves 0.35 Å relative to those neighbours.", "These energies put the crystal 49 meV per atom above its competing phases of other formulas, so it is taken as level with them, which narrows the chemical potentials' range or fixes them.", "At a charge of 0 the defect can capture an electron from the conduction-band bottom, which frees 5.28 eV. The atoms then move, by 2.7 amu^½ Å in mass-weighted distance, and give 1.77 eV to phonons, so the emission peaks at 3.51 eV. Of that relaxation, 0.48 eV is the correction for the cell's size, mostly for the ions' polarisation beyond it. The motion and its forces are only those within the cell. By the forces that set off that motion, the phonons' mean energy is 72 meV, and so the Huang–Rhys factor is 24. That makes the band 0.84 eV wide at half its height in the cold, and 0.90 eV at 300 K. The two states' parabolas cross 1.7 eV up, which is the classical barrier to capture without light. Any error in HSE06's gap passes into these energies. Stiff modes rule the phonons' mean energy, so the Huang–Rhys factor is a lower bound. In our tests in GaN, this method's emission peaks were 0.15 to 0.9 eV too low.", "By this method a hole also traps itself in the perfect crystal, by 1.00 eV, so no more than the rest of its depth binds it to the defect.", "With the Fermi level at the valence-band top, the formation energy is 4.79 eV at a charge of +1. By these runs that charge is never stable, and in a larger cell the defect may not keep it.", "O₂ is taken as no richer than at 1000 K and 1 bar, and all else is at 0 K. With the Fermi level less than 2.08 eV below the conduction-band bottom its energy is below zero, so it would form until it had pushed the Fermi level back.", "Only the nearest neighbours are listed, so longer bonds may be left out. HSE06 often makes so wide a gap too narrow, by a few tenths of an eV or, in the widest, by over 2 eV, so levels may lie further from one edge or both than is given, and one just inside the true gap may be missed. The edges' error also passes into the formation energies of charged states, and of those with a shallow or localised carrier.", "The remaining notes are on the crystal's structure and ground state.", "The crystal lies 90 meV per atom above another structure of this formula, a measured one (COD 9005807) in space group Fd-3m."]}, "run_times": {"this_property": ["Our DFT code, r²SCAN single point (28 atoms, 40 k-points): 9 s on 4 vCPUs (AMD EPYC).", "Our DFT code, HSE06 single point (28 atoms, 24 k-points): 32 s on 16 vCPUs (AMD EPYC).", "Our DFT code, r²SCAN single point with band energies (28 atoms, 108 k-points, bands at 4 k-points): 39 s on 4 vCPUs (Intel Xeon).", "Our DFT code, r²SCAN DFPT Γ-point phonons, permittivity and Born charges with their ground state (28 atoms, 40 k-points, further k-points of its own for the field's response): 45 s on 16 vCPUs (AMD EPYC).", "pydefect, finite-size charge corrections, 16 runs: 2 to 4 s each on 4 vCPUs, summing to 39 s.", "Its runs, timed or not, include those on the perfect crystal, and any on an element, but not those behind its hull of competing phases."]}}